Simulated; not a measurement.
{"formula": "SrB4S7", "space_group": "Pmn2_1", "property": "surface energy and band edges", "of": {"face": "(0 1 0)", "termination": "2 S, with SrB2S at 0.13 Å beneath it as cut"}, "method": {"name": "r²SCAN on a slab, with HSE06 for the band edges that are marked so", "program": "dft", "known_error": "In our tests on ten faces, ionisation energies were on average 0.4 eV off in HSE06 and 0.8 in r²SCAN, and up to 1.1 and 1.7 too low (MgO), and seven faces' affinities 0.3 and 0.4 eV off on average, and up to 0.9 and 1.2; the surface energy is untested."}, "notes": ["The band edges are the crystal's own, and leave out the face's states in the gap.", "The cut breaks 11.4 Sr–S (3.13 to 3.48 Å) and 5.7 B–S (1.95 Å) bonds per nm², for the two new faces together.", "The slab is bare and stoichiometric. A learned potential (PET-OMat) chose its cut and starting positions, from which r²SCAN relaxed it, with its middle held. A reconstruction may have been missed.", "The remaining notes are on the crystal's structure and ground state.", "The gap in r²SCAN is typically 20 to 30% too narrow, by our tests."], "caution": "Some of these results are doubtful; see the notes after them.", "values": {"surface_energy_J_per_m2": 0.41, "ionisation_energy_eV": 5.82, "electron_affinity_eV": 2.6, "ionisation_energy_hse06_eV": 6.26, "electron_affinity_hse06_eV": 2.39, "gap_at_face_eV": 2.21, "filled_surface_states_above_valence_top_eV": 0.56, "empty_surface_states_below_conduction_bottom_eV": 0.45, "tensile_surface_stress_averaged_over_directions_N_per_m": 0.1, "outer_atoms_move_out_from_slab_middle_A": {"S": -0.02}}, "structure": {"cell": {"a": 13.227, "b": 5.511, "c": 5.321}, "sites": [["Sr", "2a", 0, 0.1918, 0], ["B", "4b", 0.1232, 0.6716, 0.4073], ["B", "4b", 0.248, 0.1755, 0.4263], ["S", "2a", 0, 0.8172, 0.5263], ["S", "4b", 0.1252, 0.337, 0.5013], ["S", "4b", 0.1259, 0.7137, 0.0487], ["S", "4b", 0.2392, 0.8418, 0.549]], "relaxed_in": "r²SCAN", "starting_structure": "a calculated one from the Alexandria database", "slab": {"atoms": 72, "thickness_A": 16.5, "surface_cell": {"a": 5.32, "b": 13.23, "gamma": 90.0}}}, "ground_state": {"method": "r²SCAN", "program": "dft", "energy_above_hull_meV_per_atom": 15, "magnetic_order": "none"}, "notes_on_the_results": {"notes": ["The surface stress isn't converged with thickness: a thinner slab gives 0.3 N/m."]}, "run_times": {"this_property": ["The learned potential PET-OMat, first guess at the structure, which DFT may not use (24 atoms): 8 s on 4 vCPUs (AMD EPYC).", "The learned potential PET-OMat, screening and relaxations of candidate slabs, 4 runs: from 61 s (at most 128 atoms, 1 face) to 7.5 min (at most 128 atoms, 14 faces) on 16 vCPUs (AMD EPYC), summing to 12 min.", "r²SCAN relaxation in a fixed cell, 8 runs (cell with vacuum): from 15 s (24 atoms, 12 k-points, 6 steps) to 86 s (96 atoms, 8 k-points, 7 steps) on 16 vCPUs, summing to 7.0 min.", "r²SCAN single point, 11 runs (cell with vacuum): from 7 s (24 atoms, 16 k-points) to 58 s (72 atoms, 8 k-points) on 16 vCPUs, summing to 4.5 min.", "r²SCAN single point, 5 runs: from 16 s (24 atoms, 9 k-points, cell with vacuum) to 27 s (48 atoms, 3 k-points, cell with vacuum) on 4 vCPUs (AMD EPYC), summing to 99 s.", "r²SCAN single point with band energies, 4 runs (cell with vacuum): from 63 s (48 atoms, 16 k-points, bands at 38 k-points) to 2.8 min (96 atoms, 8 k-points, bands at 18 k-points) on 16 vCPUs (AMD EPYC), summing to 6.7 min.", "r²SCAN single point with band energies (24 atoms, 18 k-points, bands at 1 k-point): 15 s on 4 vCPUs (Intel Xeon).", "HSE06 single point with band energies (24 atoms, 18 k-points, bands at 6 k-points): 25 s on 16 vCPUs (AMD EPYC).", "HSE06 single point, 4 runs (cell with vacuum): from 24 s (24 atoms, 9 k-points) to 75 s (72 atoms, 3 k-points) on 16 vCPUs (AMD EPYC), summing to 3.6 min.", "Together these used 9.3 vCPU-hours.", "These runs were for 4 cuts of its faces together."]}}